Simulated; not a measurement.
{"formula": "La2HgI6", "space_group": "P-31m", "property": "orbital make-up of the electronic states", "method": {"name": "r²SCAN+rVV10, with Löwdin's projections of the states", "program": "our DFT code", "known_error": "In our tests on 61 crystals, our DFT code and VASP agreed within 0.05 eV on a centre and 1 point on a share nine times in ten, but another choice of orbitals often changes a share by 10 to 60% of itself, and typically moves a centre by 0.1 eV, or by 0.3 for an early metal's d and 0.7 for a metal's p."}, "notes": ["Our DFT code projects the states on free atoms' orbitals, made orthogonal by Löwdin's method, and our own script averages over energy, so counts and shares are approximate.", "A shell's centre is the mean energy of the middle 80% of its filled states, over all its element's atoms, and its marks are the means around their 10% and 90% points. Its count includes its share of the bonds, so a formally empty shell has one too.", "The shares of the highest filled and the lowest empty state are means over any states that are degenerate with them. Those within 0.3 eV can differ, since a flatter band nearby can outweigh that state.", "The d shell of La is wide enough to take in part of the neighbours' states, so its weight in the filled states can be too high.", "The f shell of La is empty in the free atom, so its count is mixed in from other states, and its weight in the filled states depends much on the projection.", "r²SCAN puts the empty f levels of La too low, so their share of the lowest empty states can be too high.", "These states are calculated without spin–orbit coupling, which would split Hg 5d and I 5p.", "The remaining notes are on the crystal's structure and ground state.", "The gap of a halide in r²SCAN+rVV10 is typically 25 to 35% too narrow, by our tests."], "caution": "Some of these results are doubtful; see the notes after them.", "structure": {"cell": {"a": 8.176, "c": 7.599}, "sites": [["La", "2c", "1/3", "2/3", 0], ["Hg", "1b", 0, 0, 0.5], ["I", "6k", 0.3786, 0, 0.2468]], "relaxed_in": "r²SCAN+rVV10", "starting_structure": "a calculated one from the Alexandria database"}, "values": {"filled_shells": {"La 5d": {"electrons_per_atom": 1.7, "centre_eV": null, "lower_mark_eV": null, "upper_mark_eV": -2.0}, "La 4f": {"electrons_per_atom": 0.2, "centre_eV": -2.02, "lower_mark_eV": -2.8, "upper_mark_eV": -1.2}, "Hg 5d": {"electrons_per_atom": 10.0, "centre_eV": -4.7, "lower_mark_eV": -4.8, "upper_mark_eV": -4.6}, "I 5p": {"electrons_per_atom": 5.3, "centre_eV": -2.49, "lower_mark_eV": -3.4, "upper_mark_eV": -1.7}}, "shares_within_0.3_eV_of_the_valence_band_top_percent": {"I 5p": 34, "La 5d": 2, "La 4f": 2, "the rest": 62}, "shares_within_0.3_eV_of_the_conduction_band_bottom_percent": {"La 4f": 89, "La 5d": 8, "I 5p": 1, "the rest": 2}, "shares_of_the_highest_filled_state_percent": {"I 5p": 40, "La 4f": 2, "the rest": 59}, "shares_of_the_lowest_empty_state_percent": {"La 5d": 47, "La 4f": 43, "I 5p": 4, "the rest": 5}}, "ground_state": {"method": "r²SCAN+rVV10", "program": "our DFT code", "energy_above_hull_meV_per_atom": 137, "magnetic_order": "none"}, "notes_on_the_results": {"notes": ["Part of La 5d lies far down, among the s bands, which pull its lower mark down to −10.7 eV, and can pull its centre too, which comes out at −3.45 eV, so neither is given as a value.", "Energies are from the valence-band top, and states are counted down to −12 eV, or −17 for La 5d, Hg 5d and I 5p. A shell may have gaps between its marks, so its centre is a mean and needn't be a level. Weight in a distant band can pull a mark far out, and the centre too.", "The rest of the states lies in shells that aren't named, such as most elements' outer s, or in no orbital, as between the atoms. At the valence-band top it is so large that the named shells are a poor description. Most metals' empty p shells aren't projected on, so their neighbours' counts and shares take in part of that weight.", "The remaining notes are on the crystal's structure and ground state.", "The crystal's relaxation moved far from the starting structure.", "The crystal's strongest bonds, judged by their lengths, formed layers before its relaxation, and now form a three-dimensional network."]}, "run_times": {"this_property": ["Our DFT code, r²SCAN+rVV10 single point with density of states (9 atoms, 4×4×4 k-mesh, 8×8×8 k-mesh for the density of states): 49 s on 16 vCPUs (Intel Xeon)."]}}